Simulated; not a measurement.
{"material": "amorphous Ta₆₉Al₂₆Ga₅ oxide", "family": "optical oxide films and glasses", "design": {"base": "Ta", "second": "Ga", "second_percent": 5, "third": "Al", "third_percent": 26, "fourth": null, "fourth_percent": 0}, "nominal_atomic_percent": {"Al": 8.15, "Ga": 1.57, "O": 68.65, "Ta": 21.63}, "method": "The learned potential PET-MAD-S 1.6 cooled 6 melts of about 102 atoms (starting temperature 4100 to 4500 K) at 89 to 98 K/ps, with its pressure corrected to DFT's, to 45% of their starting temperature, and then to 300 K in a few ps. r²SCAN+rVV10 then relaxed each glass's atoms and volume at 0 K. Springs kept the hot anions from pairing. So fast a quench leaves more disorder than a real glass has, and the composition may really crystallise or unmix. VASP then calculated the cells in r²SCAN+rVV10 at one k-point, without spin. A cell counts as relaxed if no force is over 0.15 eV/Å. A learned potential proposes how the ions follow a strain or a field, and directions in which it slides are pinned. That can leave one cell's modulus a fifth too high. The moduli are Voigt's averages, an upper bound. Neighbours are counted within 1.32 times the cation's usual distance to its three nearest anions, and their means are over the cations. The mean bond length averages each kind of bond's median. The formation energy is from the elements' crystals and molecules, whose runs had their own cutoff and k-meshes, with no correction. The electrons' responses are plain r²SCAN's. The spectrum is of independent electrons on a finer mesh, with the empty bands raised by HSE06's shift. Tauc's line is fitted where α is 30,000 to 200,000 per cm, and no gap is given where it ends well below the cells' lowest transitions. The index is at 633 nm, from ε∞ in a finite field, with that spectrum's dispersion.", "check_against_measurements": {"summary": "Against measurements on dense films and bulk glasses of oxides and oxynitrides, this method's mean error, and its root-mean-square error in a change, were: density 1% low and 5% (45 cases); Young's modulus 18% low and 21% (29 cases); index 1% high and 3% (34 cases); dielectric constant κ 3% low and 37% (76 cases); Tauc gap 13% low and 23% (31 cases, and 1 with no value). Over amorphous materials of all sorts, they were 1% high and 2% for 50 bond lengths, and 1% high and 13% for 53 coordination numbers. No formation energy or thermal conductivity was compared.", "properties": {"density": {"bar": "met", "least_change_taken_as_resolved": "12%"}, "Young's modulus": {"bar": "missed, with an error in a change of 21% (23% among films), against a bar of 11% and 64% for predicting no change", "least_change_taken_as_resolved": "26%"}, "refractive index": {"bar": "missed, with an error in a change of 4.1% among films, against a bar of 3.5% and 19% for predicting no change", "least_change_taken_as_resolved": "7%"}, "dielectric constant κ": {"bar": "missed, with an error in a change of 37% (45% among films), against a bar of 15% and 90% for predicting no change", "least_change_taken_as_resolved": "57%"}, "Tauc gap": {"bar": "missed, with an error in a change of 23%, against a bar of 9% and 39% for predicting no change", "least_change_taken_as_resolved": "26%"}, "mean bond length": {"bar": "missed, with an error in a change of 2.7% among films, against a bar of 2% and 22% for predicting no change", "least_change_taken_as_resolved": "4%"}, "mean coordination number": {"bar": "missed, with an error in a change of 13% (15% among films), against a bar of 10% and 69% for predicting no change", "least_change_taken_as_resolved": "17%"}}}, "density_g_per_cm3": {"mean": 6.595, "standard_error": 0.164, "cells": 6}, "youngs_modulus_gpa": {"mean": 98.465, "standard_error": 7.121, "cells": 6}, "refractive_index": {"mean": 1.964, "standard_error": 0.035, "cells": 4}, "static_dielectric_constant": {"mean": 13.216, "standard_error": 1.18, "cells": 4}, "tauc_gap_ev": {"mean": 4.769, "standard_error": 0.087, "cells": 4}, "mean_coordination": {"mean": 5.224, "standard_error": 0.08, "cells": 6}, "mean_bond_length_angstrom": {"mean": 1.919, "standard_error": 0.007, "cells": 6}, "formation_energy_ev_per_atom": {"mean": -3.013, "standard_error": 0.007, "cells": 6}, "reuss_lower_bound_on_youngs_modulus_gpa": 89.223, "neighbours": {"Al": {"O": {"number": 4.6, "median_distance_angstrom": 1.799}}, "Ga": {"O": {"number": 4.4, "median_distance_angstrom": 1.857}}, "O": {"Al": {"number": 0.548, "median_distance_angstrom": 1.799}, "Ga": {"number": 0.105, "median_distance_angstrom": 1.857}, "Ta": {"number": 1.736, "median_distance_angstrom": 1.961}}, "Ta": {"O": {"number": 5.523, "median_distance_angstrom": 1.961}}}, "spectrum": {"note": "Near and below the gap it includes the defect states that so fast a quench leaves.", "photon_energy_ev": [3.8, 4.3, 4.8, 5.3, 5.8, 6.3, 6.8, 7.3, 7.8], "epsilon_2": [0.0, 0.002, 0.044, 0.494, 1.713, 3.132, 4.179, 4.626, 4.402]}, "notes_on_the_results": {"remarks": ["HSE06's highest filled and lowest empty levels at Γ, which may be a defect's, lie 4.33, 4.88, 4.65, 4.57 eV apart in the cells. It puts the six levels on each side of the gap 1.09 eV further apart, on average, than r²SCAN does.", "Tauc's line is fitted to the cells' mean r²SCAN spectrum of independent electrons, raised by that much, where α is 30,000 to 200,000 cm⁻¹. α first reaches 10,000 cm⁻¹ at 4.95 eV and 100,000 cm⁻¹ at 5.50 eV.", "The cells' own indices are 2.002, 1.912, 2.041, 1.895, and those cells' mean density is 6.487 g/cm³."]}, "run_times": ["melt and quench on the learned potential PET-MAD-S 1.6 (with VASP's single points, to correct its pressure), 6 runs (102 atoms): 6,606 to 7,632 s each on 4 vCPUs (AMD EPYC, Intel Xeon).", "r²SCAN+rVV10 relaxation in VASP, 6 runs (102 atoms): 682 to 5,800 s each on 16 vCPUs (AMD EPYC, Intel Xeon).", "r²SCAN response to a field in VASP, 4 runs (102 atoms): 1,104 to 3,256 s each on 16 vCPUs (AMD EPYC, Intel Xeon).", "r²SCAN+rVV10 force constants in VASP, 4 runs (102 atoms): 875 to 1,941 s each on 16 vCPUs (AMD EPYC, Intel Xeon).", "r²SCAN+rVV10 elastic constants in VASP, 6 runs (102 atoms): 1,528 to 2,722 s each on 16 vCPUs (AMD EPYC, Intel Xeon).", "HSE06 levels in VASP, 4 runs (102 atoms): 212 to 308 s each on 16 vCPUs (AMD EPYC, Intel Xeon).", "r²SCAN optical spectrum in VASP, 4 runs (102 atoms): 874 to 1,063 s each on 16 vCPUs (AMD EPYC, Intel Xeon).", "r²SCAN response to a field in VASP (again, by damped steps, as the Born charges had missed their sum rule) (102 atoms): 5,993 s on 16 vCPUs (AMD EPYC)."]}